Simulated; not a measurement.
{"formula": "AgZnVO4", "space_group": "I-4", "property": "band gap under pressure", "method": {"name": "r²SCAN, from cells of slightly less and more volume with the shape and atoms relaxed, at 0 K", "program": "dft", "known_error": "In our tests of r²SCAN on nine mostly stiff crystals without moments, the gap's dE/d ln V was on average 1.0 eV from the measured one and its dE/dP 7 meV per GPa, though a soft crystal's error per GPa can be many times that."}, "notes": ["The remaining notes are on the crystal's structure and ground state.", "r²SCAN puts Cu's and Ag's filled d levels too high, so such a compound's gap is typically 0.8 to 1.5 eV too narrow, and can close."], "caution": "Some of these results are doubtful; see the notes after them.", "structure": {"cell": {"a": 5.113, "c": 8.162}, "sites": [["Ag", "2a", 0, 0, 0], ["Zn", "2b", 0, 0, 0.5], ["V", "2c", 0, 0.5, 0.25], ["O", "8g", 0.1582, 0.2746, 0.3704]], "relaxed_in": "r²SCAN", "starting_structure": "a calculated one from the Alexandria database"}, "values": {"gap_slope_with_pressure_meV_per_GPa": null, "gap_slope_with_log_volume_eV": null, "least_direct_gap_slope_with_log_volume_eV": null, "hydrostatic_bulk_modulus_GPa": 63.3}, "ground_state": {"method": "r²SCAN", "program": "dft", "energy_above_hull_meV_per_atom": 19, "band_gap_eV": 2.49, "magnetic_order": "none"}, "notes_on_the_results": {"notes": ["With 2% less and more volume (steps of 0.02 in ln V), and the shape and atoms relaxed, the pressure changes by +1.31 and −1.23 GPa, which is a bulk modulus of 63.3 GPa. Each 1% of volume changes a by 0.41% and c by 0.17%.", "The r²SCAN gap changes by −37 meV when squeezed and by +45 meV when stretched. Those make no single slope. The squeezed side alone gives a dE/d ln V of 1.85 eV and the stretched side 2.26, and neither counts as a result.", "The least direct gap changes by −28 meV when squeezed and by +38 meV when stretched. Those make no single slope. The squeezed side alone gives a dE/d ln V of 1.41 eV and the stretched side 1.92, and neither counts as a result."]}, "run_times": {"this_property": ["r²SCAN relaxation in a fixed cell, 7 runs (7 atoms, 400 k-points): from 7 s (1 step) to 13 s (4 steps) on 16 vCPUs (AMD EPYC), summing to 69 s.", "r²SCAN single point with band energies, 3 runs (7 atoms, 5×5×5 k-mesh, bands at 43 k-points): 12 s each on 4 vCPUs (Intel Xeon), summing to 36 s.", "Together these used 21 vCPU-minutes."]}}